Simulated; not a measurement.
{"formula": "Cs2CdZn2O4", "space_group": "C2/m", "property": "refractive index and optical absorption", "method": {"name": "r²SCAN by independent particles, moved to HSE06's gap, without excitons, local fields, phonons or spin–orbit coupling", "program": "dft", "known_error": "In our tests on 54 crystals with direct gaps over 1.2 eV, it missed the refractive index measured below the gap by 3% on average, while Abbe numbers were about a quarter too high, and absorption near the edge was often only half the measured."}, "notes": ["The onsets share the error of HSE06's gap. In our tests on 31 oxides and halides of Zn, Cd, Ga, In, Ge, Sn or Sb, HSE06's gap was nearly always narrower than the measured one, by 0.55 eV on average.", "The remaining notes are on the crystal's structure and ground state.", "The gap of an oxide of Zn, Cd, In or tetravalent Sn in r²SCAN is often half the real one."], "structure": {"cell": {"a": 14.138, "b": 3.475, "c": 6.662, "beta": 106.36}, "sites": [["Cs", "4i", 0.1293, 0, 0.5308], ["Cd", "2a", 0, 0, 0], ["Zn", "4i", 0.3271, 0, 1.0034], ["O", "4i", 0.2121, 0, 0.1441], ["O", "4i", 0.461, 0, 0.1875]], "relaxed_in": "r²SCAN", "starting_structure": "a calculated one from the Alexandria database"}, "values": {"refractive_index_at_long_wavelengths": 1.95, "electronic_permittivity": 3.79, "refractive_index_at_589_nm": 2.01, "refractive_index_at_589_nm_by_polarisation": {"nearly perpendicular to the ab plane": 1.96, "at 8° from a": 2.01, "along b": 2.04}, "birefringence_at_long_wavelengths": 0.067, "birefringence_at_589_nm": 0.077, "abbe_number": 20, "onset_of_direct_absorption_at_1_per_μm_eV": 3.33, "onset_above_band_gap_eV": 0.53, "onset_of_direct_absorption_at_10_per_μm_eV": 4.17, "direct_absorption_at_589_nm_per_μm": 0, "efficiency_of_an_ideal_solar_cell_0.5_μm_thick_by_direct_absorption_percent": 2.1}, "ground_state": {"method": "r²SCAN", "program": "dft", "energy_above_hull_meV_per_atom": 19, "magnetic_order": "none"}, "notes_on_the_results": {"notes": ["Every transition is moved up by 0.88 eV, which makes the least direct gap 2.87 eV, as in HSE06. The band gap in HSE06 is 2.80 eV, and without phonons nothing is absorbed between the two.", "The transition across r²SCAN's least direct gap, at Γ, is forbidden or nearly so: its Kane energy 2|p|²/m is under 0.01 eV. The first transition at that point whose mean Kane energy is 1 eV or more lies 0.42 eV higher.", "Direct absorption that is under 1 per μm, but can still matter in a thick piece, begins at the least direct gap of 2.87 eV.", "Some polarisation reaches 1 per μm at 3.29 eV, and at 3.53 eV all of them do, a spread of 0.24 eV. The first polarisation lies perpendicular to the ab plane and the last at 13° from a, 77° apart.", "Up to 10 eV, the mean ε₂, smoothed by 0.1 eV, has a peak of 2.9 at 7.0 eV.", "Sunlight (AM1.5G) offers 3.1 mA/cm² above the band gap of 2.80 eV, of which a film 500 nm thick on a mirror, with no reflection at its front, absorbs 0.9 by direct transitions. With only the radiative loss of a perfect absorber with that gap, a film's efficiency would be 2.1%."]}, "run_times": {"this_property": ["HSE06 single point with band energies (9 atoms, 80 k-points, bands at 3 k-points): 11 s on 16 vCPUs (Intel Xeon).", "r²SCAN single point with independent-particle optics (9 atoms, 120 k-points, 60-point k-mesh for the optics, 75 bands, k·p interpolation between the k-points): 73 s on 4 vCPUs (Intel Xeon).", "r²SCAN single point with independent-particle optics (9 atoms, 120 k-points, 1 k-point for the optics, 15 empty bands): 36 s on 4 vCPUs (Intel Xeon).", "Together these used 10 vCPU-minutes."]}}